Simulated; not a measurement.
{"formula": "CoSbTe", "space_group": "P2_13", "property": "Mössbauer parameters", "of": {"nucleus": "121Sb"}, "method": {"name": "r²SCAN", "program": "dft", "known_error": "In our tests its isomer shifts missed 16 measured ones by 0.5 mm/s on average, and its quadrupole couplings missed 83 measured ones of various elements, three of them Sb's, by 10% in the median."}, "notes": ["The parameters are for atoms at rest. Velocities are for the γ ray of 37.13 keV. The coupling is eQVzz, for the ground level's tabulated quadrupole moment Q of −543 mb (Stone, IAEA, INDC(NDS)-0833, 2021).", "The isomer shift is against InSb, from the density at the nucleus by a straight line that is fitted to the measured shifts of 16 sites. In our tests that line put InSb itself at +0.47 mm/s, and not at zero. How well it ranks similar crystals hasn't been tested.", "Spin–orbit coupling is left out, which can move the gradients at and beside Sb and Te. In our tests it moved some heavy elements' by next to nothing, and Bi's in Bi₂Se₃ by over half."], "caution": "The crystal's structure or ground state is in some doubt; see the notes after the results.", "structure": {"cell": {"a": 6.25}, "sites": [["Co", "4a", 0.2501, 0.2501, 0.2501], ["Sb", "4a", 0.6192, 0.6192, 0.6192], ["Te", "4a", 0.8797, 0.8797, 0.8797]], "relaxed_in": "r²SCAN", "starting_structure": "a calculated one from the Alexandria database"}, "values": {"sites": {"Sb": {"isomer_shift_mm_per_s": -0.78, "quadrupole_coupling_mm_per_s": -13.4, "Vzz_1e21_V_per_m2": 30.6, "asymmetry": 0, "Vzz_axis": "along ⟨111⟩ (towards a neighbouring Te)"}}}, "ground_state": {"method": "r²SCAN", "program": "dft", "energy_above_hull_meV_per_atom": 43, "magnetic_order": "none"}, "notes_on_the_results": {"notes": ["By Löwdin's projections, Sb's valence shell holds 1.75 s and 3.30 p electrons, of which the p orbital along the axis of Vzz holds 0.89 electrons, and the two across it 1.20 each on average. These counts move charge from anions to cations, so they compare only between sites with like neighbours, and to about 0.03 electron. In our tests such counts followed large changes of a gradient, but not always those of about 10%. In a few test crystals an s electron was worth about −19 mm/s of shift, and a p electron +1.", "The remaining notes are on the crystal's structure and ground state.", "The crystal lies 43 meV per atom above another structure of this formula, one built by analogy with a form of FeSbTe, in space group P2_1/c.", "Without spin–orbit coupling, a narrow gap in r²SCAN of a compound of Sb, Te, Hg or Tl can be too wide as well as too narrow."]}, "run_times": {"this_property": ["r²SCAN single point with electric field gradients (12 atoms, 250 k-points): 14 s on 4 vCPUs (AMD EPYC).", "r²SCAN single point (12 atoms, 250 k-points): 18 s on 4 vCPUs (AMD EPYC).", "Together these used 2.1 vCPU-minutes."]}}